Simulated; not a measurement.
{"formula": "Ta5Ga3", "space_group": "I4/mcm", "property": "electric field gradients and quadrupole couplings", "method": {"name": "r²SCAN", "program": "dft", "known_error": "In our tests on 74 crystals, 83 quadrupole couplings of various elements lay typically 10% from the measured ones, and within 25% four times in five, though small ones can be far off."}, "notes": ["The gradients are for atoms at rest. Vzz is the tensor's principal value of largest size. A coupling is the size of eQVzz/h, for the isotope's tabulated quadrupole moment Q (Stone, IAEA, INDC(NDS)-0833, 2021). A site's number counts its element's sites in the structure's order.", "Spin–orbit coupling is left out, which can move the gradients at and beside Ta. In our tests it moved some heavy elements' by next to nothing, and Bi's in Bi₂Se₃ by over half."], "caution": "Some of these results are doubtful; see the notes after them.", "structure": {"cell": {"a": 10.207, "c": 5.095}, "sites": [["Ta", "4b", 0, 0.5, 0.25], ["Ta", "16k", 0.0756, 0.2215, 0], ["Ga", "4a", 0, 0, 0.25], ["Ga", "8h", 0.1654, 0.6654, 0]], "relaxed_in": "r²SCAN", "starting_structure": "a calculated one from the Materials Project"}, "values": {"sites": {"Ta1": {"Vzz_1e21_V_per_m2": 6.77, "asymmetry": 0.0, "isotope": "181Ta", "quadrupole_coupling_size_MHz": 519, "highest_NQR_line_MHz": 111}, "Ta2": {"Vzz_1e21_V_per_m2": 3.47, "asymmetry": 0.41, "isotope": "181Ta", "quadrupole_coupling_size_MHz": 266, "highest_NQR_line_MHz": 56.0}, "Ga1": {"Vzz_1e21_V_per_m2": 4.17, "asymmetry": 0.0, "Vzz_axis": "along c (towards a neighbouring Ga)", "isotope": "69Ga", "quadrupole_coupling_size_MHz": 17.2, "highest_NQR_line_MHz": 8.62}, "Ga2": {"Vzz_1e21_V_per_m2": 5.68, "asymmetry": 0.38, "Vzz_axis": "along c", "isotope": "69Ga", "quadrupole_coupling_size_MHz": 23.5, "highest_NQR_line_MHz": 12.0}}}, "ground_state": {"method": "r²SCAN", "program": "dft", "energy_above_hull_meV_per_atom": 14, "magnetic_order": "none"}, "notes_on_the_results": {"notes": ["By Löwdin's projections, Ga1's p orbital along the axis of Vzz holds 0.76 electrons, and the two across it 0.92 each on average; Ga2's p orbital along the axis of Vzz holds 0.84 electrons, and the two across it 0.91 each on average. These counts move charge from anions to cations, so they compare only between sites with like neighbours, and to about 0.03 electron. In our tests an imbalance of under 0.2 electron followed the gradient poorly.", "At Ta1 and Ta2, a coarser mesh of k-points may change the gradient by up to a quarter, or by 0.04 × 10²¹ V/m² where it is small."]}, "run_times": {"this_property": ["r²SCAN single point with electric field gradients (16 atoms, 1,029 k-points): 16 s on 16 vCPUs (AMD EPYC).", "r²SCAN single point with electric field gradients (16 atoms, 320 k-points): 24 s on 4 vCPUs (AMD EPYC).", "r²SCAN single point (16 atoms, 320 k-points): 36 s on 4 vCPUs (AMD EPYC).", "Together these used 8.3 vCPU-minutes."]}}